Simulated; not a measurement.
{"formula": "SrCu(SO4)2", "space_group": "P-1", "property": "Bader charges", "method": {"name": "r²SCAN+U (U = 3 eV on Cu), with Bader's analysis of the density", "program": "our DFT code", "known_error": "In our tests on over 100 crystals, our DFT code's and VASP's mean charges of an element differed by 0.01 e in the median, and by about 0.3 e at most, in perchlorates, where our DFT code's match a calculation with all the electrons."}, "notes": ["Sites are numbered by element in the order of the structure's list, and are given only where an element's atoms differ by 0.05 e or more.", "A Bader charge is not an oxidation state: in a salt it's usually smaller, and in an alloy it also counts how the atoms share the space.", "Our own script averages the atoms' charges, and gives any maximum of the density on a bond between two like atoms of a non-metal or metalloid to those atoms.", "The remaining notes are on the crystal's structure and ground state.", "In our tests on ten oxides and oxychlorides of divalent Cu, the gap in r²SCAN with a U missed measured ones by 0.4 eV on average, and was from 1.0 too narrow to 0.4 too wide.", "r²SCAN+U can choose the wrong magnetic order, or give one to a crystal that really has none.", "With a U, an order of the d orbitals can distort a crystal far more than it really does."], "structure": {"cell": {"a": 4.7, "b": 4.783, "c": 7.58, "alpha": 87.65, "beta": 72.12, "gamma": 61.44}, "sites": [["Sr", "1a", 0, 0, 0], ["Cu", "1g", 0, 0.5, 0.5], ["S", "2i", 0.4883, 0.2605, 0.7395], ["O", "2i", 0.1726, 0.7522, 0.3262], ["O", "2i", 0.2359, 0.5297, 0.6696], ["O", "2i", 0.3614, 0.328, 0.9467], ["O", "2i", 0.4811, 0.047, 0.3113]], "relaxed_in": "r²SCAN+U (U = 3 eV on Cu)", "starting_structure": "a calculated one from the Alexandria database"}, "values": {"mean_charges_e": {"Sr": 1.73, "Cu": 1.4, "S": 4.06, "O": -1.41}, "charges_of_unlike_sites_e": {"O1": -1.39, "O2": -1.38, "O3": -1.44, "O4": -1.42}, "mean_basin_volumes_Å3": {"Sr": 17.0, "Cu": 9.1, "S": 3.4, "O": 13.5}}, "ground_state": {"method": "r²SCAN+U", "program": "our DFT code", "energy_above_hull_meV_per_atom": 38, "magnetic_order": "antiferromagnetic"}, "notes_on_the_results": {"notes": ["The remaining notes are on the crystal's structure and ground state.", "The crystal's relaxation began in space group R-3 with 12 atoms in the primitive cell, and didn't keep that symmetry."]}, "run_times": {"this_property": ["Our DFT code, r²SCAN+U single point with Bader charges (24 atoms, 144 k-points, spin-polarised): 50 s on 16 vCPUs (AMD EPYC)."]}}